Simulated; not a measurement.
{"formula": "VIr", "space_group": "P4/mmm", "property": "surface energy and work function", "of": {"face": "(0 0 1)", "terminations": ["V, with Ir at 1.81 Å beneath it as cut", "Ir, with V at 1.81 Å beneath it as cut"]}, "method": {"name": "r²SCAN on a slab", "program": "dft", "known_error": "In our r²SCAN tests on four faces of Fe and Ni, work functions were 0.25 to 1.0 eV too low, and Fe's mean surface energy matched measurement; other magnets' are untested."}, "notes": ["Those differ slightly, which adds to the error of any difference between the runs, and can by itself fail a check.", "The slab was started in the crystal's magnetic order, and no other was tried at the face.", "The surface stress is rough: in our test on one face of a metal, it went from 0.8 to 1.9 N/m with the mesh and the thickness.", "The moments are sizes, for each element's outermost atoms, however deep those lie. Each is within a sphere whose radius is about 0.4 of its atom's shortest bond, so a change in that bond at the face changes the value by that alone.", "The cut breaks 52.8 V–Ir (2.65 to 2.67 Å) bonds per nm², for the two new faces together.", "The slab's two sides differ, so its energy and stress are their means, and any pair of numbers is in the order of the terminations.", "The slab is bare and stoichiometric. A learned potential (PET-OMat) chose its cut and starting positions, from which r²SCAN relaxed it, with its middle held. A reconstruction may have been missed, and no other thickness was tried.", "The values leave out spin–orbit coupling.", "The remaining notes are on the crystal's structure and ground state.", "A real form can lie above another if it is made at high pressure or temperature. DFT can also misrank two forms, as r²SCAN puts rutile above anatase, and hcp Co above bcc.", "r²SCAN can give a metal moments that are too large, or that the real one lacks, and can choose the wrong order."], "caution": "The crystal's structure or ground state is in some doubt; see the notes after the results.", "values": {"mean_surface_energy_J_per_m2": 3.12, "work_function_eV": [4.28, 4.72], "mean_tensile_surface_stress_averaged_over_directions_N_per_m": 0.8, "outer_atoms_move_out_from_slab_middle_A": [{"V": -0.05}, {"Ir": -0.14}], "moment_within_spheres_of_topmost_atoms_μB": [{"V": 1.79}, {"V": 0.61}], "their_moment_within_spheres_in_the_crystal_μB": [{"V": 0.67}, {"V": 0.67}]}, "structure": {"cell": {"a": 2.751, "c": 3.626}, "sites": [["V", "1a", 0, 0, 0], ["Ir", "1d", 0.5, 0.5, 0.5]], "relaxed_in": "r²SCAN", "starting_structure": "a calculated one from the Materials Project", "slab": {"atoms": 24, "thickness_A": 10.9, "surface_cell": {"a": 3.89, "b": 7.78, "gamma": 90.0}}}, "ground_state": {"method": "r²SCAN", "program": "dft", "energy_above_hull_meV_per_atom": 42, "magnetic_order": "antiferromagnetic"}, "notes_on_the_results": {"notes": ["The remaining notes are on the crystal's structure and ground state.", "The crystal lies 42 meV per atom above another structure of this formula, a measured one (COD 2310206) in space group Cmmm.", "In its magnetic order, a distortion shifts atoms by up to 0.02 Å, which is averaged out in the structure that is given."]}, "run_times": {"this_property": ["The learned potential PET-OMat, first guess at the structure, which DFT may not use (8 atoms): 8 s on 4 vCPUs (AMD EPYC).", "The learned potential PET-OMat, screening and relaxations of candidate slabs, 3 runs (at most 96 atoms): from 29 s (1 face) to 88 s (12 faces) on 16 vCPUs (AMD EPYC), summing to 2.6 min.", "r²SCAN relaxation in a fixed cell, 2 runs (spin-polarised, cell with vacuum): 53 s (24 atoms, 50 k-points, 5 steps) and 91 s (40 atoms, 28 k-points, 6 steps) on 16 vCPUs (AMD EPYC).", "r²SCAN single point (40 atoms, 66 k-points, spin-polarised, cell with vacuum): 29 min on 16 vCPUs (AMD EPYC).", "r²SCAN single point, 5 runs (spin-polarised): from 10 s (8 atoms, 1,764 k-points) to 3.2 min (32 atoms, 75 k-points, cell with vacuum) on 16 vCPUs (AMD EPYC), summing to 5.8 min.", "r²SCAN relaxation in a fixed cell, with its SCF unconverged (32 atoms, 40 k-points, spin-polarised, cell with vacuum, 2 steps): 35 min on 16 vCPUs (Intel Xeon).", "r²SCAN relaxation in a fixed cell (32 atoms, 40 k-points, spin-polarised, cell with vacuum, 9 steps): 97 min on 32 vCPUs (AMD EPYC).", "Together these used 72 vCPU-hours.", "These runs were for 3 cuts of its faces together."]}}